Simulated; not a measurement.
{"property": "binding of a point defect to a dislocation", "host": "GaP", "host_structure": "zinc-blende", "dislocation": "90° Shockley partial", "burgers_vector": "1/6⟨112⟩, 2.23 Å long", "line": "⟨110⟩", "glide_plane": "{111}", "core": "P core", "form": "glide set, with the double-period reconstruction", "defect": "interstitial O", "series": ["Interstitials at the 90° Shockley partial (P core; double period) in GaP, by defect", "Interstitial O at the dislocations of GaP, by dislocation"], "definition": "The defect's energy in the perfect crystal less that at its best place found at the core, each over the same cell without it, so that a positive value means attraction. The defect is defined by the atoms added and removed, and may take any shape. The main value has the Fermi level at the middle of each method's own gap, and on each side the charge that HSE06 makes stable there, among those found. The cores' own bands keep their filling.", "cell": "A periodic cell of 576 atoms, 15.4 Å long along the line, has two straight dislocations of opposite sign, joined by a ribbon of intrinsic stacking fault. Each lies 19 Å from the nearest other, and the cell was strained to cancel its mean stress, except along the line. The two cores are chemically unlike, and can carry opposite charges, which shifts each one's electrostatic potential. One dislocation takes the defect.", "method": "Plane-wave PAW DFT in our DFT code, at 0 K, with no vibrations or spin–orbit coupling. Every run has a cutoff of 330 eV (the middle of its fade, and below the program's default for many elements) and Gaussian smearing of 0.01 eV. r²SCAN relaxed the structures, at its own lattice. The values in HSE06 and a dielectric-dependent r²SCAN hybrid (10.7% exact exchange, which is 1/ε∞ in r²SCAN) are single points on those. Each supercell's energy follows our DFT code's search for lower electronic states, magnetic ones included. The reference is a perfect supercell of 576 atoms with the same length along the line. Forces are under 0.02 eV/Å, at the k-point (¼, ¼, ¼). Charged cells have Kumagai and Oba's correction, with r²SCAN's static permittivity (a mean of 11.4), and the two cells are aligned by the potential at the atoms farthest from the cores. A charge counts only where our own test finds its carriers bound to the defect, and not spread through the cell or along a core. A carrier that only a hybrid's own relaxation would trap is missed.", "search": "At the core the learned potential PET-MAD made 96 relaxations, from unlike hollows and other places and from random leaps. At each charge of the main search another learned potential relaxed 76 starts. In 176 more in all, the interstitial had changed places with a near atom. DFT relaxed 19 structures: the lowest of those, and at other charges its own lowest and some with a bond opened. The perfect crystal was searched likewise, with 9 in DFT.", "known_errors": "This kind of calculation missed its small check against measurements. In Si, r²SCAN binds neutral O 44% and neutral B 90% more strongly than measured, and neutral Au 53% more weakly, though measurements average over sites. A weaker check of sites, mostly against images of nitride alloys, passed with 9 of 10: in eight cases in GaN, AlN and diamond (four from one experiment) r²SCAN puts the solute on the observed side of the core, as its size alone would, and in GaN it picks the dislocation that gathers more Al, but not the one that gathers more Mg. Binding energies in other hosts, and the charge levels, are unchecked. In 15 repeats, a cell with 1.8 times the atoms changed r²SCAN's binding by 0.025 eV (3%) on average, and by up to 0.08 eV (20%) for a charged dopant in GaAs. In 5, a longer line changed it by 0.016 eV (1%) on average. In 29 random cases, two searches from different seeds, one twice as wide and neither with exchanges of atoms, gave main values within 0.05 eV in 25. For a vacancy and an interstitial in SiC they differed by 0.6 and 0.7 eV (19 and 66%). In 6 cases the energy at some charge differed by over 0.1 eV, so the other charges and the levels are less sure. On 67 bindings in 14 semiconductors, r²SCAN in VASP differed by 0.024 eV (2%) on average, and at most by 0.18 eV (43%), for Cu in InP. That leaves out five in which VASP ended in another spin state, and those in which it gave no value. In 58 tests of r²SCAN, PBEsol and RPBE on small cells, these settings gave forces within 0.5% of those at 600 eV with the default cores.", "doubts": ["Some of these results are doubtful; see the notes after them."], "charge": {"at_the_core": 0, "in_the_perfect_crystal": 0}, "binding_energy_eV": {"r²SCAN": 1.31, "HSE06": 1.33, "dielectric-dependent r²SCAN hybrid": 1.34}, "by_charge": {"+2": {"r²SCAN at the core": "leaves holes in a band", "r²SCAN in the perfect crystal": "not calculated"}, "0": {"r²SCAN at the core": "1 P + 1 Ga at 1.58–1.91 Å, 0.0 μB", "r²SCAN in the perfect crystal": "1 P + 1 Ga at 1.57–1.82 Å, 0.0 μB", "binding_eV": {"r²SCAN": 1.31, "HSE06": 1.33}}, "−1": {"r²SCAN at the core": "1 P + 1 Ga at 1.58–1.92 Å, 1.0 μB, but not stable while the clean core is neutral, so the core itself may hold these carriers", "r²SCAN in the perfect crystal": "4 Ga at 2.01–2.08 Å, 1.0 μB, and metastable, as freeing carriers to a band gains 1.31 eV"}, "−2": {"r²SCAN at the core": "1 P + 1 Ga at 1.58–1.91 Å, 0.0 μB, but not stable while the clean core is neutral, so the core itself may hold these carriers", "r²SCAN in the perfect crystal": "4 Ga at 2.04–2.05 Å, 0.0 μB"}, "−3": {"r²SCAN at the core": "1 P + 1 Ga at 1.58–1.91 Å, 1.0 μB, but not stable while the clean core is neutral, so the core itself may hold these carriers", "r²SCAN in the perfect crystal": "not calculated"}}, "charge_levels": {"about": "Transitions between the charges that count, in eV above the perfect crystal's valence edge, so with no shallow, hydrogen-like ones. HSE06 has only the charges that r²SCAN makes stable, or nearly so, in or near its gap, at the core or in the crystal. The core's are given only within the window in which the clean core stays neutral, as judged by the clean array's bands and by opening a bond to trap two carriers. Here it's narrowed by a deeper trap, which separate runs found by relaxing a guest's charged form without the guest.", "r²SCAN": {"crystal's_gap": 1.85, "in_the_perfect_crystal": {"0/−2": 1.68}, "window": [0.45, 0.92], "at_the_core": "none found", "binding_eV_with_the_Fermi_level_at_the_window's_ends": [1.31, 1.31]}, "HSE06": {"crystal's_gap": 2.23, "in_the_perfect_crystal": {"0/−2": 2.02}, "window": [0.52, 1.25], "at_the_core": "none found", "binding_eV_with_the_Fermi_level_at_the_window's_ends": [1.33, 1.33]}}, "by_place": {"about": "r²SCAN's binding at each unlike place that it relaxed, with the charge 0 there and in the perfect crystal.", "columns": ["x from the core's middle (Å)", "y", "the clean site's volume (% over the crystal's)", "nearest atoms", "binding (eV)"], "rows": [[2.6, 0.4, 2.2, "1 P + 1 Ga at 1.58–1.91 Å", 1.31], [-2.3, 0.4, 2.2, "1 P + 1 Ga at 1.58–1.91 Å", 1.3], [0.6, 0.8, 3.6, "1 P + 1 Ga at 1.58–1.86 Å", 1.18], [-0.3, 0.7, 3.8, "1 P + 1 Ga at 1.58–1.86 Å", 1.16], [-2.2, 0.3, 2.2, "1 P + 1 Ga at 1.58–1.91 Å", 0.87]]}, "structures_in_r²SCAN": {"about": "Of the main states. Atoms are given in Å from the guest, with z along the line, and at the core y normal to {111}. The crystal's nearest neighbours are 2.36 Å apart. An interstitial's clean site is the six nearest atoms of the clean cell. A Löwdin charge depends on its basis, and suits only a comparison of the two places.", "clean_core": {"period_ang": 7.71, "in_7.71_ang_of_line": {"rings_of_3_4_5_or_7_atoms": {"5": 4, "7": 8}, "atoms_without_their_four_usual_neighbours": {"P bonded to 3 Ga and 1 P": 4}}, "shortest_and_longest_bonds_ang": {"Ga–P": [2.29, 2.49], "P–P": [2.25, 2.25]}, "least_and_greatest_bond_angle_deg": [93, 133]}, "at_the_core": {"ang_from_the_core's_middle": 2.6, "side": "level with its middle", "clean_site's_Voronoi_volume_percent_over_the_crystal's": 2.2, "nearest_atoms": "1 P + 1 Ga at 1.58–1.91 Å", "host_atoms_that_moved_over_0.3_bonds": 0, "Lowdin_charge_e": -0.72, "moment_added_to_the_cell_muB": 0.0, "atoms": ["O 0.00 0.00 0.00", "P 0.14 -0.83 -1.33", "Ga 1.39 0.40 1.25", "P -1.91 -0.81 -2.17", "P 1.07 2.71 1.18", "P 0.43 -0.59 3.08", "Ga -3.13 0.21 -0.39", "Ga 0.67 -3.09 -0.85", "Ga 1.47 0.27 -2.94", "Ga -0.18 3.28 -0.76", "P -2.53 2.51 -0.68", "P -3.12 -0.74 1.89", "P 3.59 -0.52 1.06", "P 1.04 2.59 -2.71", "Ga -1.73 0.29 3.49", "P -1.49 -3.87 -0.60", "Ga -2.59 -3.06 1.35"]}, "in_the_perfect_crystal": {"nearest_atoms": "1 P + 1 Ga at 1.57–1.82 Å", "host_atoms_that_moved_over_0.3_bonds": 0, "Lowdin_charge_e": -0.74, "moment_added_to_the_cell_muB": 0.0, "relaxation_volume_from_the_cell's_pressure_ang3": 12.5, "atoms": ["O 0.00 0.00 0.00", "P 0.22 1.50 0.42", "Ga 0.25 -1.74 0.46", "Ga -0.90 2.13 -1.52", "P 1.41 -2.21 -1.50", "P -2.04 -2.21 0.49", "Ga 2.51 1.98 0.48", "Ga -0.87 1.97 2.44", "P 1.39 -2.11 2.45", "P 0.24 1.12 -3.34", "P -3.05 1.12 -1.44", "Ga 0.25 -1.26 -3.33", "Ga -3.04 -1.26 -1.43", "P 3.57 1.09 -1.44", "P -3.06 1.09 2.40", "Ga 3.58 -1.29 -1.44", "Ga -3.07 -1.29 2.41"]}}, "notes_on_the_results": {"doubts": ["In r²SCAN the clean cell would itself take up charge at that Fermi level, so the neutral line isn't the true reference there."]}, "run_times": ["r²SCAN relaxation of the host alone in the dipole's cell, with a search for lower electronic states, in our DFT code (576 atoms): 44 s on one H200.", "a search of a defect's sites and shapes, with the learned potential PET-MAD, 2 runs (576 atoms): 725 to 916 s each on 16 vCPUs (AMD EPYC, AMD EPYC 9755).", "r²SCAN relaxation of the defect in the dipole's cell, with a search for lower electronic states, in our DFT code, 19 runs (577 atoms): 46 to 278 s each on one H100.", "relaxations with a learned potential, and not DFT, 14 runs (577 atoms): 8 to 24 s each on one shared H100.", "r²SCAN relaxation of the host after the guest has left, in the dipole's cell, with a search for lower electronic states, in our DFT code, 4 runs (576 atoms): 57 to 65 s each on one H100.", "HSE06 single point of the defect in the dipole's cell, with a search for lower electronic states, in our DFT code, 3 runs (577 atoms): 97 to 117 s each on one H100.", "HSE06 single point of the host alone in the dipole's cell, with a search for lower electronic states, in our DFT code (576 atoms): 79 s on one H200.", "r²SCAN relaxation of carriers that the clean core traps, in the dipole's cell, with a search for lower electronic states, in our DFT code, 2 runs (576 atoms): 50 to 233 s each on one H100.", "HSE06 single point of carriers that the clean core traps, in the dipole's cell, with a search for lower electronic states, in our DFT code (576 atoms): 93 s on one H100.", "dielectric-dependent r²SCAN hybrid single point of the defect in the dipole's cell, with a search for lower electronic states, in our DFT code (577 atoms): 132 s on one H100.", "dielectric-dependent r²SCAN hybrid single point of the host alone in the dipole's cell, with a search for lower electronic states, in our DFT code (576 atoms): 105 s on one H200.", "r²SCAN relaxation of the host alone in the perfect supercell, with a search for lower electronic states, in our DFT code (576 atoms): 35 s on one H200.", "r²SCAN relaxation of the defect in the perfect supercell, with a search for lower electronic states, in our DFT code, 8 runs (577 atoms): 43 to 131 s each on one H200.", "r²SCAN relaxation of the defect in the perfect supercell, with a search for lower electronic states, in our DFT code (577 atoms): 48 s on one H100.", "HSE06 single point of the defect in the perfect supercell, with a search for lower electronic states, in our DFT code (577 atoms): 90 s on one H200.", "HSE06 single point of the host alone in the perfect supercell, with a search for lower electronic states, in our DFT code (576 atoms): 79 s on one H200.", "HSE06 single point of the defect in the perfect supercell, with a search for lower electronic states, in our DFT code (577 atoms): 99 s on one H100.", "dielectric-dependent r²SCAN hybrid single point of the defect in the perfect supercell, with a search for lower electronic states, in our DFT code (577 atoms): 122 s on one H200.", "dielectric-dependent r²SCAN hybrid single point of the host alone in the perfect supercell, with a search for lower electronic states, in our DFT code (576 atoms): 112 s on one H200."]}